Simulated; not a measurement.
{"step": "Zn(C2H5)* + PtF6* → Zn(C2H5)F* + PtF5*", "face": "Pt(111)", "about": "Part of a network of reactions for the thermal atomic layer deposition of Pt on itself. The slab was cut from the crystal at rev-vdW-DF2's lattice (a = 3.954 Å), and is 6.8 Å thick, with its lowest 50% of atoms held. In rev-vdW-DF2's tests of this slab with Cl, CO and an adatom, a finer k-mesh than the energies' moved an energy of adsorption by up to 0.02 eV (1.5%), a wider cell (where the site was the same) by 0.03 eV (1.7%), and more held layers by 0.04 eV (2.7%), where the percentages are of those energies' mean size.", "method": "Plane-wave PAW DFT in our DFT code. rev-vdW-DF2 made the structures and vibrations, from starts that learned potentials proposed, and r²SCAN+rVV10, optB88-vdW and RPBE are single points on those structures. optB88-vdW is close kin to rev-vdW-DF2, so their agreement shows little, and RPBE has no dispersion, so it binds large fragments too weakly. A star marks what is adsorbed. Each fragment is alone in its cell on a clean face, where a film that grows is crowded and rough. Energies are electronic, with no zero-point energy unless they say so. The slab is Pt100, with its lowest 50 atoms held, in a cell of 1.69 nm² by 25 Å, with a dipole correction. Its k-mesh is 2×2 shifted for structures and 2×2 shifted for energies, which are extrapolated from a Gaussian smearing of 0.2 eV. Each energy had a search for lower electronic states. rev-vdW-DF2's also tested for a magnet, and the other methods have spin only where it found one. Wavenumbers are with the slab held still, so by the reduced mass the stretch of a bond to one of its atoms is too low, by up to about half where that atom is much the lighter. Reactants and products are each at their lowest found, and apart, from runs that aren't among those timed here. For a metal complex that any cycle doses, a whole silane, H2, O2, O3 and N2O, that is only among the forms in which it lands from the gas. Atoms count as bonded within 1.22 times the sum of their covalent radii plus 0.1 Å, and hollows of different stacking aren't told apart.", "search": "The learned potential PET-MAD began 36 scans and 80 guesses with the bonds half made, and refined the lowest, which it also tried at 24 other places. Another learned potential climbed from 32 copies of the lowest tops. DFT tried 3 of the lowest paths, and a lower one may exist. Moves between sites and conformers are taken to be faster than the step. One calculator jumped between all these structures, which is the likely cause of any warning on its trajectory's energy.", "known_errors": ["Against 15 barriers of small molecules on Ru, Rh, Ir and NiAl, derived from measurements (three are those of functionals that match molecular beams, one of them RPBE), the mean absolute error was 0.41 eV (46% of the mean size) in rev-vdW-DF2, 0.50 (55%) in r²SCAN+rVV10, 0.35 (39%) in optB88-vdW and 0.16 (18%) in RPBE. On average rev-vdW-DF2 put the 7 from the gas 0.56 eV (77%) too low, the 5 splittings on the surface 0.29 eV (31%) too low and the 3 recombinations 0.28 eV (22%) too high. In rev-vdW-DF2, 29 differences between them of over 0.2 eV (0.87 on average) were 58% off, and 86% had the right sign. So rev-vdW-DF2 missed our pass mark (0.2 eV and 25%, with differences under 50% off and 85% right in sign). RPBE met it. Trends between faces are barely tested. No measured case had a halogen, a precursor or a large ligand, or was on Mo or a silicide.", "In all 26 whole reactions that were checked against tabulated enthalpies (of metal halides, carbonyls and RuO₄), all four methods put the way from the gaseous precursor to the film too far uphill, by a mean 1.6 to 1.9 eV a molecule (47% to 57% of the mean size). Their spread doesn't show this error, and how it's shared among the steps is unknown.", "A random 162 steps were searched again on PET-MAD alone, about three times as hard and from another seed. In rev-vdW-DF2 its top was over 0.1 eV lower (about 14% of a typical barrier) in 24, and that much higher in 11. Only 10 of the lower ones were converged saddles that lead to the products, and those were at most 0.5 eV lower.", "As a test of the program alone, VASP made r²SCAN+rVV10 single points on the same structures for 1099 steps of smaller fragments without spin. Its barriers differed from our DFT code's by a mean 0.004 eV (0.6% of their mean size), and by at most 0.03."], "outcome": "On the lowest proposed path DFT couldn't converge this step's saddle, so the barrier is only an estimate, which may be too high or too low. The top is no stationary point: DFT relaxed it with its reacting coordinates held where PET-MAD's path was highest, and with springs on any other bond within the adsorbate that was about to part. Its distances from the slab were held too, as a first relaxation slid away from that point or was otherwise unsound. ", "reaction_energy_eV": {"rev-vdW-DF2": -0.59, "r²SCAN+rVV10": -0.7, "optB88-vdW": -0.61, "RPBE": -0.16, "range": "0.54 eV, 105% of their mean size (0.11 eV without RPBE)", "signs": "agree"}, "in_rev-vdW-DF2": {"apart": {"Zn(C2H5)*": "Zn to 3 Pt", "PtF6*": "F to 1 Pt (×3)", "PtF5*": "Pt to 1 Pt; F to 1 Pt (×2)", "Zn(C2H5)F*": "Zn to 2 Pt; F to 1 Pt"}, "at_the_top": {"bonds_to_the_slab_Å": {"Zn1–Pt(s)": [2.45, 2.63, 2.78], "C2–Pt(s)": [2.11], "F13–Pt(s)": [2.2]}, "own_bonds_Å": {"Zn1–C2": 2.33, "C2–C5": 1.52, "Zn1–Pt9": 2.97, "Pt9–F10": 1.91, "Zn1–F11": 1.88, "Pt9–F11": 2.04, "Pt9–F12": 2.01, "Pt9–F13": 2.02, "Pt9–F14": 1.93, "Pt9–F15": 1.9}, "bader_charge_e": -0.5, "bader_charges_e": {"Zn1": 0.97, "C2": -0.12, "C5": 0.03, "Pt9": 1.85, "F10": -0.52, "F11": -0.6, "F12": -0.59, "F13": -0.59, "F14": -0.53, "F15": -0.51}, "work_function_eV": {"clean": 5.94, "with_it": 6.55}, "d_band_centre_of_the_bonded_atoms_when_clean_eV": -2.17, "largest_move_of_a_slab_atom_Å": 0.34, "wavenumbers_cm-1": "44i 14i 23 45 60 71 72 94 102 134 158 174 189 195 205 215 225 239 242 255 270 335 441 456 462 477 491 558 610 618 702 894 937 1004 1156 1177 1356 1406 1416 1453 2732 2888 2908 2966 3006"}}, "notes": ["PtF6* is taken as it lands from the gas, with no full bond from its Pt to the slab. A form with one may be much lower, and may be the one in which it lands on another face.", "Whatever has over nine atoms other than H is in a wider cell than the rest. Each energy is taken against its own cell's clean slab.", "Past the top further bonds part, to give PtF3* + ZnF3* + C2H5*, so the path doesn't end at the equation's products, and any backward rate follows only from detailed balance.", "In rev-vdW-DF2, r²SCAN+rVV10, optB88-vdW the top lies below the reactants or the products, so the barrier is only the rise to the higher of those."], "notes_on_the_results": {"doubts": ["The minimum just before the top, with the reactants side by side, lies 0.42 eV below them apart, so the barrier from there is that much higher."]}, "run_times": ["a search for a fragment's poses with the learned potential PET-MAD (108 atoms): 509 s on 16 vCPUs (AMD EPYC).", "a search for a step's saddles with the learned potential PET-MAD (115 atoms): 7,999 s on 16 vCPUs (AMD EPYC).", "rev-vdW-DF2 search for a saddle and its ends in our DFT code, with the learned potential PET-MAD choosing the steps (115 atoms): 38,474 s on 16 vCPUs (Intel Xeon).", "rev-vdW-DF2 relaxation of a slab in our DFT code (100 atoms): 124 s on 16 vCPUs (Intel Xeon).", "rev-vdW-DF2 single point on a slab in our DFT code, with a search for lower electronic states, 3 runs (100 to 115 atoms): 39 to 969 s each on 16 vCPUs (AMD EPYC, Intel Xeon).", "r²SCAN+rVV10 single point on a slab in our DFT code, with a search for lower electronic states, 2 runs (100 to 115 atoms): 258 to 514 s each on 16 vCPUs (AMD EPYC, Intel Xeon).", "optB88-vdW single point on a slab in our DFT code, with a search for lower electronic states, 2 runs (100 to 115 atoms): 83 to 265 s each on 16 vCPUs (AMD EPYC, Intel Xeon).", "RPBE single point on a slab in our DFT code, with a search for lower electronic states, 2 runs (100 to 115 atoms): 106 to 174 s each on 16 vCPUs (Intel Xeon).", "searches for saddles and their ends with a learned potential, and not DFT (115 atoms): 29 s on one shared H100.", "rev-vdW-DF2 relaxation of a held top in our DFT code, with the learned potential PET-MAD choosing the steps (115 atoms): 476 s on 16 vCPUs (Intel Xeon).", "rev-vdW-DF2 force constants of an adsorbate by finite differences in our DFT code, 3 runs (115 atoms): 1,047 to 2,015 s each on 16 vCPUs (AMD EPYC, Intel Xeon)."]}